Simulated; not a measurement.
{"formula": "La6Zn5In", "space_group": "Cmmm", "property": "orbital make-up of the electronic states", "method": {"name": "r²SCAN, with Löwdin's projections of the states", "program": "our DFT code", "known_error": "In our tests on 61 crystals, our DFT code and VASP agreed within 0.05 eV on a centre and 1 point on a share nine times in ten, but another choice of orbitals often changes a share by 10 to 60% of itself, and typically moves a centre by 0.1 eV, or by 0.3 for an early metal's d and 0.7 for a metal's p."}, "notes": ["Our DFT code projects the states on free atoms' orbitals, made orthogonal by Löwdin's method, and our own script averages over energy, so counts and shares are approximate.", "A shell's centre is the mean energy of the middle 80% of its filled states, over all its element's atoms, and its marks are the means around their 10% and 90% points. Its count includes its share of the bonds, so a formally empty shell has one too.", "In our tests against measurement (in arXiv:1505.05245 and arXiv:2007.11150), r²SCAN put the d states of Zn and Cd 1.6 to 3.2 eV too high.", "Energies are from the Fermi level, and states are counted down to −12 eV, or −17 for La 5d, Zn 3d, In 5s and In 5p. A shell may have gaps between its marks, so its centre is a mean and needn't be a level. Weight in a distant band can pull a mark far out, and the centre too.", "Densities of states are of both spins, and are converged to about 5%, except beside narrow peaks and in dips. Those at the Fermi level are averaged over about 0.1 eV, so beside a steep edge they take in its tail.", "The rest of the states lies in shells that aren't named, such as most elements' outer s, or in no orbital, as between the atoms. Most metals' empty p shells aren't projected on, so their neighbours' counts and shares take in part of that weight.", "The d shell of La is wide enough to take in part of the neighbours' states, so its weight in the filled states and at the Fermi level can be too high.", "The f shell of La is empty in the free atom, so its count is mixed in from other states, and its weight in the filled states and at the Fermi level depends much on the projection.", "These states are calculated without spin–orbit coupling, which would split In 5p."], "values": {"filled_shells": {"La 5d": {"electrons_per_atom": 2.6, "centre_eV": -1.57, "lower_mark_eV": -4.4, "upper_mark_eV": -0.2}, "La 4f": {"electrons_per_atom": 0.2, "centre_eV": -0.93, "lower_mark_eV": -3.7, "upper_mark_eV": -0.1}, "Zn 3d": {"electrons_per_atom": 9.9, "centre_eV": -7.17, "lower_mark_eV": -7.2, "upper_mark_eV": -7.1}, "In 5s": {"electrons_per_atom": 1.2, "centre_eV": -5.38, "lower_mark_eV": -6.1, "upper_mark_eV": -3.5}, "In 5p": {"electrons_per_atom": 2.2, "centre_eV": -1.42, "lower_mark_eV": -3.5, "upper_mark_eV": -0.4}}, "states_at_the_fermi_level_per_eV_per_atom": 1.11, "mean_states_per_eV_per_atom_in_ranges_from_the_fermi_level": {"−1.5 to 0 eV": 0.84, "−0.3 to 0 eV": 1.05, "0 to 0.3 eV": 1.06, "0 to 1.5 eV": 1.06}, "shares_at_the_fermi_level_percent": {"La 5d": 70, "La 4f": 7, "In 5p": 6, "Zn 3d": 1, "the rest": 15}, "states_at_the_fermi_level_per_eV_per_atom_of_its_element": {"La 5d": 1.56, "La 4f": 0.15, "Zn 3d": 0.02, "In 5s": 0.047, "In 5p": 0.83}}, "structure": {"cell": {"a": 5.36, "b": 16.1, "c": 7.582}, "sites": [["La", "4k", 0, 0, 0.2372], ["La", "8n", 0, 0.3292, 0.2424], ["Zn", "2b", 0.5, 0, 0], ["Zn", "4i", 0, 0.1653, 0], ["Zn", "4j", 0, 0.1642, 0.5], ["In", "2c", 0.5, 0, 0.5]], "relaxed_in": "r²SCAN", "starting_structure": "a calculated one from the Alexandria database"}, "ground_state": {"method": "r²SCAN", "program": "our DFT code", "energy_above_hull_meV_per_atom": 20, "magnetic_order": "none"}, "notes_on_the_results": {"notes": ["Within 1.5 eV of the Fermi level the density of states, per eV and atom and averaged over about 0.1 eV, is highest (1.99) at +1.15 eV. Within 1.5 eV of the Fermi level it is lowest (0.23) at +0.60 eV."]}, "run_times": {"this_property": ["Our DFT code, r²SCAN single point with density of states (12 atoms, 245 k-points, 1,521-point k-mesh for the density of states): 58 s on 16 vCPUs (AMD EPYC)."]}}